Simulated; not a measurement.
{"formula": "CuZn2MnS4", "space_group": "I-42m", "property": "band gap", "method": {"name": "HSE06, without phonons or spin–orbit coupling", "program": "dft", "known_error": "In our tests HSE06 and r²SCAN disagreed on which magnets are half-metals, as on Co₂MnSi and Co₂FeSi, and we have no test of one spin's gap against measurement."}, "notes": ["HSE06 exaggerates a metal's splitting of the spins, and can make a half-metal of one that really has no such gap, or no moments.", "The calculation keeps the crystal's symmetry, so it could miss a gap that needs orbitals or charges to order, or atoms to pair.", "The remaining notes are on the crystal's structure and ground state.", "Without a U, r²SCAN can turn an insulating sulfide or selenide with moments into a metal, as r²SCAN did GaV₄S₈ in our tests, though most such metals had no gap in HSE06 either.", "r²SCAN can give a metal moments that are too large, or that the real one lacks, and can choose the wrong order."], "caution": "The crystal's structure or ground state is in some doubt; see the notes after the results.", "structure": {"cell": {"a": 5.304, "c": 10.976}, "sites": [["Cu", "2a", 0, 0, 0], ["Zn", "4d", 0, 0.5, 0.25], ["Mn", "2b", 0, 0, 0.5], ["S", "8i", 0.2446, 0.2446, 0.1245]], "relaxed_in": "r²SCAN", "starting_structure": "a calculated one from the Alexandria database"}, "values": {"band_gap_eV": 0.0, "gap_of_one_spin_eV": 3.73}, "ground_state": {"method": "r²SCAN", "program": "dft", "energy_above_hull_meV_per_atom": 37, "band_gap_eV": 0.0, "magnetic_order": "ferromagnetic"}, "notes_on_the_results": {"notes": ["It is a half-metal in HSE06: the minority spin has a gap of 3.73 eV, with the Fermi level about 0.8 eV above the gap's lower edge.", "In r²SCAN it is a half-metal too.", "The remaining notes are on the crystal's structure and ground state.", "The Mn ions lie on a symmetry axis and, by a rough count from the net moment, may have their d level partly filled. Uniform strains that split it led to no clearly lower state, but no run started from a Jahn–Teller distortion that alternates from ion to ion. So r²SCAN could have missed a gap that needs such a distortion, or an order of the orbitals or charges."]}, "run_times": {"this_property": ["HSE06 single point with band energies, 2 runs (8 atoms, 5×5×5 k-mesh, bands at 9 k-points, spin-polarised): 50 to 59 s each on 16 vCPUs (AMD EPYC).", "PBEsol+U single point, 2 runs (8 atoms, 16 k-points, spin-polarised): 5 to 6 s each on 4 vCPUs (AMD EPYC).", "PBEsol+U search for the lowest filling of the orbitals (8 atoms, 16 k-points, spin-polarised, light settings): 5 s on 4 vCPUs (AMD EPYC).", "Together these used 30 vCPU-minutes."]}}